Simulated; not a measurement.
{"formula": "CuMg2AlSe4", "space_group": "I-42m", "property": "second-order optical susceptibility", "method": {"name": "r²SCAN perturbation theory to third order, for the electrons at low frequency with the ions held", "program": "The DFT code for the response for the crystal's structure, with our own scripts for the figures over directions", "known_error": "In our tests on 17 crystals with gaps over 1.5 eV in r²SCAN, a main entry was typically 15% from the one measured with infrared light and at worst 3 times it, in NaNO₂, and small entries were far rougher."}, "notes": ["The response has local fields but no excitons, and keeps r²SCAN's own gap, which is about 1.9 eV on its k-mesh, though a mesh can miss the band edges.", "d is half of χ⁽²⁾, in Voigt's notation with x, y and z along a, b and c. Symmetry, and Kleinman's at low frequency, gives the entries that aren't listed, and all change sign in the inverted crystal.", "A powder's d is Kurtz and Perry's root mean square over orientations, which ignores phase matching. The largest d is a size, without its sign.", "Miller's ratio is the powder's d over the cube of the mean linear susceptibility.", "Copper's filled 3d levels lie too high in r²SCAN, which often makes the gap far too narrow, so the electrons' response may be several times too large.", "A direction in square brackets is a lattice vector's.", "The remaining notes are on the crystal's structure and ground state.", "r²SCAN puts Cu's and Ag's filled d levels too high, so such a compound's gap is typically 0.6 to 1.1 eV too narrow, and can close."], "structure": {"cell": {"a": 5.767, "c": 11.493}, "sites": [["Cu", "2a", 0, 0, 0], ["Mg", "4d", 0, 0.5, 0.25], ["Al", "2b", 0, 0, 0.5], ["Se", "8i", 0.2457, 0.2457, 0.3844]], "relaxed_in": "r²SCAN", "starting_structure": "a calculated one from the Alexandria database"}, "values": {"powder_d_pm_per_V": 0.93, "largest_d_with_pump_and_harmonic_polarised_alike_pm_per_V": 1.27, "light_polarised_for_that_d": "along [221]", "d_pm_per_V": {"d14": 1.1}, "refractive_indices_for_light_polarised": {"across c": 2.349, "along c": 2.282}, "miller_ratio_pm_per_V": 0.011}, "ground_state": {"method": "r²SCAN", "program": "dft", "energy_above_hull_meV_per_atom": 18, "magnetic_order": "none"}, "notes_on_the_results": {"notes": ["The structure was relaxed with older ones."]}, "run_times": {"this_property": ["r²SCAN DFPT Raman tensors and χ⁽²⁾ with their ground state (8 atoms, 4×4×4 k-mesh, further k-points of its own for the field's response): 3.7 min on 16 vCPUs (Intel Xeon)."]}}